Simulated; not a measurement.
{"subject": "β-Ga₂O₃ with Mn on 8.33% of the Ga sites (3.2×10²¹ cm⁻³)", "series": ["Dopants on 8.33% of the Ga sites of β-Ga₂O₃ (3.2×10²¹ cm⁻³)", "Mn on Ga in β-Ga₂O₃"], "host": {"name": "β-Ga₂O₃", "space_group": "C2/m", "conventional_vectors_ang": {"a": [12.256, 0.0, 0.005], "b": [0.0, 3.04, 0.0], "c": [-1.389, 0.0, 5.641]}, "about": "Its lattice was relaxed beforehand in our DFT code, with r²SCAN.", "conduction_edge_at": "Γ", "valence_edge_at": "a point 0.70 Å⁻¹ from Γ"}, "cell": {"about": "One neutral dopant in a periodic cell with the undoped lattice, so the dopants form an ordered array, all of them substitutional, with no pairs, clusters or compensating defects. It doesn't show whether so much can be dissolved, or how much of it would be active in a real sample. In particular, one neutral dopant can't form a negative DX centre by taking another's electron.", "formula": "Ga11O18Mn", "nearest_dopants_apart_ang": 5.8, "vectors_ang": [[-1.389, 0.0, 5.641], [6.128, 4.56, 0.002], [-6.128, 4.56, -0.002]]}, "structure": {"method": "r²SCAN in VASP 6.6.1 (our patched build), on a k-mesh of 4×4×4, shifted off Γ, with our own optimiser. PBEsol first relaxed 14 starts with no symmetry in a cell of 60 atoms: the dopant on each of the 2 distinct sites, and on the best one or two, with its neighbours moved out or in, with a bond broken in either of two ways, and shaken. r²SCAN then relaxed the lowest few there, each with the symmetry that it nearly had, and the best once more with no symmetry and a bond stretched. That search was repeated in a cell of 30 atoms, where free electrons cost more, and its best form, if new, was tried too. The lowest, and up to five others that might be lower at this concentration, were then relaxed in this cell. A form with less symmetry is taken only if it's lower by about 0.03 eV. In r²SCAN, a dopant whose valence differs from the replaced atom's began with a moment, and unless one is given lost it, or was lower without it. A hybrid's own relaxation, which wasn't run, might trap a carrier that this leaves free.", "known_error": "The search can miss a lower form for a dopant with two or more spare electrons. ", "site": "Ga 4i, beside 6 O", "point_group": "m", "keeps_the_site's_symmetry": true, "dopant's_move_ang": 0.01, "bonds_ang": ["O 1.895", "O 1.928", "O 2.007", "O 2.007", "O 2.142", "O 2.142"], "moment_bohr_magnetons": 4.0, "the_replaced_atom's_bonds_ang": ["O 1.938", "O 1.945", "O 1.945", "O 2.012", "O 2.073", "O 2.073"], "atoms_near_the_dopant_ang": ["Mn 0.000 0.000 0.000", "O 1.862 0.000 0.349", "O -1.819 0.000 -0.641", "O -0.366 1.585 1.175", "O -0.366 -1.585 1.175", "O 0.172 1.594 -1.421", "O 0.172 -1.593 -1.421"], "other_forms": [{"energy_over_it_eV": -0.01, "site": "Ga 4i, beside 6 O", "point_group": "1", "keeps_the_site's_symmetry": false, "dopant's_move_ang": 0.02, "bonds_ang": ["O 1.912", "O 1.926", "O 1.960", "O 2.027", "O 2.078", "O 2.217"], "moment_bohr_magnetons": 4.0}, {"energy_over_it_eV": 0.57, "site": "Ga 4i, beside 6 O", "point_group": "m", "keeps_the_site's_symmetry": true, "dopant's_move_ang": 0.06, "bonds_ang": ["O 1.912", "O 1.950", "O 1.950", "O 1.951", "O 2.037", "O 2.037"], "moment_bohr_magnetons": 2.0}], "notes": ["Another site or form lies close, and the other methods might prefer it."]}, "lattice_strain": {"method": "r²SCAN in VASP 6.6.1 (our patched build): the doped cell's stress, less the undoped cell's and corrected for the plane waves' cutoff and the forces left on its atoms, over the host's stiffness. This is the strain that would free the cell, to first order, averaged over the dopant's orientations. It includes the free carriers' own effect. The bands below are at the undoped lattice, and the gap's further change is the undoped host's under this strain, in r²SCAN.", "known_error": "Against measured lattices, for 17 dopants in Si, Ge, diamond, GaAs, GaSb and two oxides, the median error in the strain over the dopants' density was 0.25 Å³, or 9%, with every sign right, which passed our check. In those oxides, Nb's in SrTiO₃ was 1% too large, and Sn's in In₂O₃ 37% too small. It has no layered host.", "mean_linear_strain_percent": 0.125, "by_axis_percent": {"along a": -0.814, "along b": 0.752, "normal to a and b": 0.437}, "linear_strain_over_the_dopants'_density_ang3": 0.39, "gap's_further_change_eV": -0.026}, "bands": {"method": "Each method is a self-consistent run in VASP 6.6.1 (our patched build) on the structure above, with a Gaussian smearing of 0.08 eV and no spin–orbit coupling. Our own script unfolds its orbitals by projecting them on the host's Bloch states. A doped cell's band edge is where most of the weight of the host's edge state has gone, so the dopant's own states may lie in the gap beyond it. Where the dopant splits degenerate states, an edge or valley is the mean of those that fold onto one k-point of the cell. Changes are from the same cell with no dopant, and an edge's own shift is against the mean potential at the cores of the host's atoms beyond the dopant's neighbours. A share on an atom is that of the weight within all the atoms' spheres. Carriers count as free where over half of their orbital (or 35%, if that gives a whole number of them) lies on the host's few states nearest the edge, or nearly all on its nearest dozen, and the edge itself holds some. Two filled orbitals that share one such state evenly count as one. The plane waves reach 430 eV, with the PAW files Ga_d_GW, Mn_pv and O_GW. Levels are from the doped cell's valence edge, and their ranges are over the k-points that were run. The dopant's own are the states with over a quarter of their weight on it, within the energies that were looked at.", "known_error": "Which of a dopant's carriers are bound, and its own levels, weren't checked against measurements, and one dopant in a cell can't be a mixture of charge states. Mo on 6.25% of In₂O₃'s In sites has no free electrons here in HSE06, though measured Mo-doped films have 2 to 5×10²⁰ cm⁻³. In our tests on F in ZnO and Al in Si, a cutoff of 620 eV with finer grids moved the meta-GGAs' change of gap, Fermi level and mass by at most 1%. For Al in 54 atoms of Si, a finer k-mesh moved HSE06's by 3%, 1% and under 1%. The array's shape matters. For 147 dopants in two shapes of cell, scaled to one concentration, r²SCAN's change of gap differed by a median of 0.012 eV (28% of it), and for one in ten by over 0.04 eV, or more than its own size. ", "HSE06, a screened hybrid": {"k_mesh": "3×3×3, through Γ", "spin": "It was started with a moment, and the array's moments are all parallel. An edge's level is the two spins' mean.", "outcome": "It gives no free carriers.", "moment_bohr_magnetons": {"cell": 4.0, "in_the_dopant's_sphere": 3.76, "in_its_neighbours'": 0.08}, "undoped_gap_eV": 4.151, "gap_change_eV": 0.211, "conduction_edge": {"shift_eV": 0.211, "weight_kept_percent": 94, "on_the_dopant_percent": 2.2, "minority_spin_over_majority_eV": 0.025}, "valence_edge": {"shift_eV": 0.0, "weight_kept_percent": 91, "on_the_dopant_percent": 0.8, "minority_spin_over_majority_eV": 0.048}, "gap_between_the_cell's_filled_and_empty_bands_at_the_k_points_run_eV": 2.413, "impurity_bands_in_the_gap": [{"spin": "majority", "mean_eV": 1.22, "range_eV": [1.07, 1.44], "filled_percent": 100, "on_the_dopant_percent": 46, "on_its_neighbours_percent": 44, "can_hold_electrons": 1}, {"spin": "majority", "mean_eV": 4.04, "range_eV": [3.85, 4.16], "filled_percent": 0, "on_the_dopant_percent": 67, "on_its_neighbours_percent": 25, "can_hold_electrons": 1}], "dopant's_own_levels": [{"shell": "d", "lies": "in the gap", "spin": "majority", "mean_eV": 1.22, "range_eV": [1.1, 1.44], "filled_percent": 100, "on_the_dopant_percent": 46}, {"shell": "d", "lies": "in the gap", "spin": "majority", "mean_eV": 4.04, "range_eV": [3.85, 4.13], "filled_percent": 0, "on_the_dopant_percent": 67}, {"shell": "d", "lies": "in the conduction band", "spin": "minority", "mean_eV": 6.05, "range_eV": [5.74, 6.64], "filled_percent": 0, "on_the_dopant_percent": 82}, {"shell": "d", "lies": "in the conduction band", "spin": "minority", "mean_eV": 7.32, "range_eV": [6.89, 7.61], "filled_percent": 0, "on_the_dopant_percent": 69}], "energies_looked_at_eV": [-1.2, 7.9], "notes": ["The cell's own gap is narrower than that between these edges, since other states lie between them."]}, "r²SCAN, a meta-GGA": {"k_mesh": "6×6×6, shifted off Γ", "spin": "It was started with a moment, and the array's moments are all parallel. An edge's level is the two spins' mean.", "outcome": "It gives no free carriers.", "moment_bohr_magnetons": {"cell": 4.0, "in_the_dopant's_sphere": 3.7, "in_its_neighbours'": 0.11}, "undoped_gap_eV": 2.965, "gap_change_eV": 0.202, "conduction_edge": {"shift_eV": 0.211, "weight_kept_percent": 96, "on_the_dopant_percent": 1.9, "minority_spin_over_majority_eV": 0.035}, "valence_edge": {"shift_eV": 0.009, "weight_kept_percent": 78, "on_the_dopant_percent": 4.7, "split_in_the_majority_spin_between": [{"shift_eV": -0.131, "weight_percent": 14}, {"shift_eV": 0.0, "weight_percent": 78}], "minority_spin_over_majority_eV": 0.017}, "gap_between_the_cell's_filled_and_empty_bands_at_the_k_points_run_eV": 0.511, "impurity_bands_in_the_gap": [{"spin": "majority", "mean_eV": 1.78, "range_eV": [1.6, 1.98], "filled_percent": 100, "on_the_dopant_percent": 60, "on_its_neighbours_percent": 33, "can_hold_electrons": 1}, {"spin": "majority", "mean_eV": 2.7, "range_eV": [2.49, 2.8], "filled_percent": 0, "on_the_dopant_percent": 65, "on_its_neighbours_percent": 27, "can_hold_electrons": 1}], "dopant's_own_levels": [{"shell": "d", "lies": "in the valence band", "spin": "majority", "mean_eV": -0.2, "range_eV": [-0.51, 0.13], "filled_percent": 100, "on_the_dopant_percent": 36}, {"shell": "d", "lies": "in the gap", "spin": "majority", "mean_eV": 1.78, "range_eV": [1.6, 1.96], "filled_percent": 100, "on_the_dopant_percent": 60}, {"shell": "d", "lies": "in the gap", "spin": "majority", "mean_eV": 2.7, "range_eV": [2.49, 2.8], "filled_percent": 0, "on_the_dopant_percent": 65}, {"shell": "d", "lies": "in the conduction band", "spin": "minority", "mean_eV": 4.63, "range_eV": [4.1, 6.0], "filled_percent": 0, "on_the_dopant_percent": 81}], "energies_looked_at_eV": [-1.2, 6.7], "notes": ["The cell's own gap is narrower than that between these edges, since other states lie between them."]}, "TASK, a meta-GGA made for band gaps": {"k_mesh": "6×6×6, shifted off Γ", "spin": "It was started with a moment, and the array's moments are all parallel. An edge's level is the two spins' mean.", "outcome": "It gives no free carriers.", "moment_bohr_magnetons": {"cell": 4.0, "in_the_dopant's_sphere": 3.86, "in_its_neighbours'": -0.05}, "undoped_gap_eV": 4.06, "gap_change_eV": 0.199, "conduction_edge": {"shift_eV": 0.212, "weight_kept_percent": 96, "on_the_dopant_percent": 1.3, "minority_spin_over_majority_eV": 0.059}, "valence_edge": {"shift_eV": 0.012, "weight_kept_percent": 81, "on_the_dopant_percent": 3.4, "split_in_the_majority_spin_between": [{"shift_eV": -0.125, "weight_percent": 11}, {"shift_eV": 0.012, "weight_percent": 81}], "minority_spin_over_majority_eV": 0.0}, "gap_between_the_cell's_filled_and_empty_bands_at_the_k_points_run_eV": 0.387, "impurity_bands_in_the_gap": [{"spin": "majority", "mean_eV": 1.68, "range_eV": [1.5, 1.87], "filled_percent": 100, "on_the_dopant_percent": 56, "on_its_neighbours_percent": 37, "can_hold_electrons": 1}, {"spin": "majority", "mean_eV": 2.45, "range_eV": [2.26, 2.55], "filled_percent": 0, "on_the_dopant_percent": 61, "on_its_neighbours_percent": 31, "can_hold_electrons": 1}], "dopant's_own_levels": [{"shell": "d", "lies": "in the valence band", "spin": "majority", "mean_eV": -0.2, "range_eV": [-0.91, 0.13], "filled_percent": 100, "on_the_dopant_percent": 31}, {"shell": "d", "lies": "in the gap", "spin": "majority", "mean_eV": 1.68, "range_eV": [1.5, 1.86], "filled_percent": 100, "on_the_dopant_percent": 56}, {"shell": "d", "lies": "in the gap", "spin": "majority", "mean_eV": 2.45, "range_eV": [2.26, 2.54], "filled_percent": 0, "on_the_dopant_percent": 61}, {"shell": "d", "lies": "in the conduction band", "spin": "minority", "mean_eV": 5.56, "range_eV": [4.98, 6.87], "filled_percent": 0, "on_the_dopant_percent": 83}], "energies_looked_at_eV": [-1.2, 7.8], "notes": ["The cell's own gap is narrower than that between these edges, since other states lie between them."]}, "LAK, a meta-GGA made for gaps and bonding": {"k_mesh": "6×6×6, shifted off Γ", "spin": "It was started with a moment, and the array's moments are all parallel. An edge's level is the two spins' mean.", "outcome": "It gives no free carriers.", "moment_bohr_magnetons": {"cell": 4.0, "in_the_dopant's_sphere": 3.7, "in_its_neighbours'": 0.12}, "undoped_gap_eV": 3.246, "gap_change_eV": 0.2, "conduction_edge": {"shift_eV": 0.205, "weight_kept_percent": 96, "on_the_dopant_percent": 2.2, "minority_spin_over_majority_eV": 0.028}, "valence_edge": {"shift_eV": 0.006, "weight_kept_percent": 86, "on_the_dopant_percent": 2.7, "minority_spin_over_majority_eV": 0.026}, "gap_between_the_cell's_filled_and_empty_bands_at_the_k_points_run_eV": 0.72, "conduction_band_at_the_level_that_one_electron_for_each_dopant_would_reach": {"slope_over_the_undoped_band's": 0.84, "with_only_the_seven_nearest_put_down_to_the_array": 0.83, "with_the_array's_own_slowing": 0.81, "weight_kept_percent": 78, "on_the_dopant_percent": 13.0, "mostly_in_its_shell": "d", "on_the_replaced_atom_when_undoped_percent": 4.0}, "impurity_bands_in_the_gap": [{"spin": "majority", "mean_eV": 1.72, "range_eV": [1.54, 1.9], "filled_percent": 100, "on_the_dopant_percent": 59, "on_its_neighbours_percent": 34, "can_hold_electrons": 1}, {"spin": "majority", "mean_eV": 2.82, "range_eV": [2.62, 2.92], "filled_percent": 0, "on_the_dopant_percent": 66, "on_its_neighbours_percent": 26, "can_hold_electrons": 1}], "dopant's_own_levels": [{"shell": "d", "lies": "in the valence band", "spin": "majority", "mean_eV": -0.31, "range_eV": [-0.53, 0.09], "filled_percent": 100, "on_the_dopant_percent": 34}, {"shell": "d", "lies": "in the gap", "spin": "majority", "mean_eV": 1.71, "range_eV": [1.54, 1.89], "filled_percent": 100, "on_the_dopant_percent": 59}, {"shell": "d", "lies": "in the gap", "spin": "majority", "mean_eV": 2.82, "range_eV": [2.62, 2.92], "filled_percent": 0, "on_the_dopant_percent": 66}, {"shell": "d", "lies": "in the conduction band", "spin": "minority", "mean_eV": 4.95, "range_eV": [4.37, 6.34], "filled_percent": 0, "on_the_dopant_percent": 81}], "energies_looked_at_eV": [-1.2, 6.9], "notes": ["The cell's own gap is narrower than that between these edges, since other states lie between them."]}, "agreement": "The methods agree on the number of free carriers. At the undoped lattice the gap widens in HSE06, r²SCAN, TASK and LAK."}, "run_times": ["PBEsol relaxation of a doped cell in VASP, 28 runs (30 to 60 atoms): 47 to 2,423 s each on 8 vCPUs (AMD EPYC, Intel Xeon).", "r²SCAN relaxation of a doped cell in VASP, 13 runs (30 to 60 atoms): 592 to 5,780 s each on 32 vCPUs (AMD EPYC, Intel Xeon).", "r²SCAN stress of the doped cell in VASP (30 atoms): 1,158 s on 32 vCPUs (AMD EPYC).", "r²SCAN stress of the undoped cell in VASP (30 atoms): 1,010 s on 16 vCPUs (AMD EPYC).", "r²SCAN bands of the doped cell in VASP (30 atoms): 602 s on 32 vCPUs (AMD EPYC).", "r²SCAN bands of the undoped cell in VASP (30 atoms): 907 s on 16 vCPUs (AMD EPYC).", "TASK bands of the doped cell in VASP (30 atoms): 1,011 s on 32 vCPUs (AMD EPYC).", "TASK bands of the undoped cell in VASP (30 atoms): 1,101 s on 16 vCPUs (AMD EPYC).", "LAK bands of the doped cell in VASP (30 atoms): 729 s on 32 vCPUs (AMD EPYC).", "LAK bands of the undoped cell in VASP (30 atoms): 1,104 s on 16 vCPUs (AMD EPYC).", "HSE06 bands of the doped cell in VASP (30 atoms): 9,122 s on 32 vCPUs (AMD EPYC).", "HSE06 bands of the undoped cell in VASP (30 atoms): 2,550 s on 32 vCPUs (AMD EPYC)."]}